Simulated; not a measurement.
{"formula": "GaAlSb2", "space_group": "P-4m2", "property": "point defect", "of": {"defect": "O on Sb's site"}, "method": {"name": "HSE06 supercell at one k-point, with the atoms relaxed from where r²SCAN+rVV10 left them after a search in PBEsol, and corrected for its size, with r²SCAN+rVV10's changes of energy in a larger supercell of 96 atoms", "program": "VASP 6.6.1, with our DFT code for the band gap and the permittivities, and pydefect 0.10.1 for the correction", "known_error": "Twenty donors' levels were 0.13 eV from measured ones on average, but the eight deeper than 0.1 eV were 0.3 off and the worst 1.2; those tests had no larger supercell and no relaxation in the hybrid."}, "notes": ["Charges from +1 to −3 were calculated, in a supercell of 48 atoms whose images lie 11.5 Å apart. There, at one mean-value k-point, away from Γ, VASP relaxed 20 defect structures with PBEsol, and then, with r²SCAN+rVV10, the best at each charge that the defect held. A relaxation stops, often at its first step in the second functional, once it is predicted to gain under 4 meV more in the first or 8 meV in the second, and that gain is counted. One that runs out of steps may have up to 50 meV left. The size correction (after Kumagai and Oba) uses a static permittivity of 13.6.", "Only the nearest neighbours are listed, so longer bonds may be left out.", "The remaining notes are on the crystal's structure and ground state.", "Without spin–orbit coupling, a narrow gap in r²SCAN+rVV10 of a compound of Sb, Te, Hg or Tl can be too wide as well as too narrow.", "With spin–orbit coupling a gap in r²SCAN+rVV10 is usually too narrow, so it needn't be nearer the real one than the gap without."], "caution": "Some of these results are doubtful; see the notes after them.", "structure": {"cell": {"a": 4.338, "c": 6.129}, "sites": [["Ga", "1a", 0, 0, 0], ["Al", "1c", 0.5, 0.5, 0.5], ["Sb", "2g", 0, 0.5, 0.2487]], "relaxed_in": "r²SCAN+rVV10", "starting_structure": "an ordered model of a disordered alloy, made by putting other elements into a structure from the Materials Project or the Crystallography Open Database and relaxing it with the learned potential PET-OMat"}, "values": {"host_band_gap_eV": 1.1, "stable_charges": [1, -1], "transition_levels": [{"charges": "+1/-1", "above_valence_band_eV": 0.73, "below_conduction_band_eV": 0.36}]}, "ground_state": {"method": "r²SCAN+rVV10", "program": "our DFT code", "energy_above_hull_meV_per_atom": 4, "magnetic_order": "none"}, "notes_on_the_results": {"notes": ["VASP then relaxed the perfect cell and five of the defect's structures in HSE06, on the same lattice but without dispersion forces. The perfect cell's atoms moved by up to 0.01 Å, which gained 0.00 eV, and the defect's structures were given the same moves beforehand. The valence-band top is the perfect cell's highest level, moved by r²SCAN's step from its k-point to the true top, and the gap of 1.1 eV is HSE06's by our DFT code. These values leave out spin–orbit coupling, which narrows the ground state's gap by 0.21 eV.", "With r²SCAN+rVV10, VASP also relaxed the states that are stable or nearly so in a larger supercell, of 96 atoms whose images lie 15.0 Å apart, and corrected them likewise. That changed their energies by +0.10 eV at +1, +0.10 eV at 0, +0.02 eV at −1 and −0.22 eV at −2. HSE06 wasn't run in that cell, and its energies at those charges are given the same changes.", "As the Fermi level rises through the gap, the defect's charge goes from +1 to −1. (+1/−1) lies 0.73 eV above the valence-band top and 0.36 eV below the conduction-band bottom. It takes more than one electron at once (negative U), and there the charge 0 lies 0.18 eV higher.", "Counting from the valence-band top, the study from r²SCAN+rVV10's energies, in the same gap, has (+1/−1) at 0.50 eV; (−1/−2) at 1.03 eV. Not all of that study's levels are settled.", "At a charge of +1, it has 2 Al at 1.74 Å, where Sb had 2 Ga at 2.65 Å and 2 Al at 2.66 Å, and lies 1.0 Å off the site. At a charge of −1, it has 2 Al at 1.73 Å, where Sb had 2 Ga at 2.65 Å and 2 Al at 2.66 Å, and lies 1.3 Å off the site, and 2 Ga atoms have moved 0.6 to 0.7 Å towards the defect's site.", "The defect's own relaxation in HSE06 gained 0.01 eV at +1, 0.02 eV at 0, 0.02 eV at −1, 0.02 eV at −2 and 0.02 eV at −3.", "The following capture's numbers are only for information, and aren't settled, since one of its two states isn't counted as stable. At a charge of −1 the defect can capture a hole from the valence-band top, which frees 0.55 eV. Its luminescence isn't settled, since with the atoms held the charge of 0 didn't stay on the defect, so these numbers are only for information. The atoms then move, by 10.6 amu^½ Å in mass-weighted distance, and give 0.62 eV to phonons, which is more than that, so it gives off no light. By the forces that set off that motion, the phonons' mean energy is 7 meV, and so the Huang–Rhys factor is 92. The two states' parabolas cross 0.00 eV up, which is the classical barrier to capture without light. Any error in HSE06's gap passes into these energies. This capture is at the level (0/−1), 0.55 eV above the valence-band top and 0.55 eV below the conduction-band bottom. That isn't among the levels above, since the state at a charge of 0 misses being stable by 0.18 eV where it comes nearest. In that state, with one unpaired electron and 56% of the atoms' spin on two Ga, it has 2 Al at 1.74 Å, where Sb had 2 Ga at 2.65 Å and 2 Al at 2.66 Å, and lies 1.0 Å off the site.", "Another form of this crystal is 1 meV per atom lower, so this one may be unstable to a distortion that this supercell can't hold."]}, "run_times": {"this_property": ["Our DFT code, r²SCAN single point, 2 runs (4 atoms): 5 s (72 k-points) and 13 s (360 k-points) on 4 vCPUs.", "Our DFT code, r²SCAN single point with band energies, 5 runs (4 atoms, 245 k-points): from 7 s (bands at 7 k-points) to 17 s (bands at 100 k-points) on 4 vCPUs, summing to 53 s.", "Our DFT code, HSE06 single point with band energies (4 atoms, 108 k-points, bands at 2 k-points): 31 s on 16 vCPUs (Intel Xeon).", "Our DFT code, r²SCAN DFPT Γ-point phonons, permittivity and Born charges with their ground state (4 atoms, 245 k-points, 1,568-point k-mesh for the density and further k-points of its own for the field's response): 66 s on 16 vCPUs (Intel Xeon).", "pydefect, finite-size charge corrections, 29 runs: 2 to 3 s each on 4 vCPUs (AMD EPYC), summing to 64 s.", "Its runs, timed or not, include those on the perfect crystal, and the semilocal search for the defect's structures."]}}